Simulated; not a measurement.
{"formula": "InGa4Sb5", "space_group": "R3m", "property": "lattice thermal conductivity", "of": {"temperature_K": 600}, "method": {"name": "the phonons' Boltzmann equation with three-phonon, four-phonon and isotope scattering, and wave-like tunnelling between branches, on forces from r²SCAN+rVV10", "program": "The DFT code, phono3py 4.13 and FourPhonon 1.3, with our own scripts for the force constants", "known_error": "In our test of r²SCAN near 300 K on 44 crystals that are bonded in three dimensions, it lay typically 13% above single crystals' measured values and 50% above polycrystals', and one in ten was off by a factor of 2."}, "notes": ["In and Ga are ordered here on sites with like surroundings, over which a real sample may mix them at random. The conductivity is the ordered model's. Scattering by disorder is left out, so the disordered alloy's may be several times lower, above all where it mixes unlike masses.", "The conductivity is a mean over directions, for the perfect lattice as it is at 0 K, whether or not that survives to this temperature.", "The force constants were fitted to the forces in 142 randomly displaced supercells, without the long-range forces of Born charges, for which the crystal's gap in r²SCAN+rVV10 is too narrow.", "The strongest bonds set the cubic forces' share, which says little of a loosely held atom.", "The carriers' medians are weighted by the heat that each mode carries, and that of the free path needn't be the product of the other two. These medians follow whichever modes still carry the heat, so more scattering can raise them.", "Branches are counted from the lowest at each wavevector.", "The phonons' mesh has 867 wavevectors, and a listed mode's share of the heat is that of all its equivalent wavevectors together. The modes nearest Γ also stand for the longer waves that the mesh misses, so their shares, and those of the lowest frequencies, depend on the mesh. The four-phonon rates are sampled at random, so the lifetime and share of a mode that is scattered mostly that way can be far off.", "Tunnelling between branches is in the conductivity, and is left out of the shares of the heat and of the medians.", "The grains' walls are taken to scatter every phonon. The values by axis within one grain have the bulk crystal's tunnelling.", "An element's sites are numbered in the order in which the structure lists them.", "Wavevectors q are in the reciprocal axes of the conventional cell.", "The values leave out spin–orbit coupling.", "The remaining notes are on the crystal's structure and ground state.", "With spin–orbit coupling a gap in r²SCAN+rVV10 is usually too narrow, so it needn't be nearer the real one than the gap without."], "caution": "The crystal's structure or ground state is in some doubt; see the notes after the results.", "values": {"conductivity_W_per_m_K": 6.2, "conductivity_by_axis_W_per_m_K": {"a": 6.9, "b": 6.9, "c": 4.8}, "isotopically_pure_conductivity_W_per_m_K": 6.2, "conductivity_in_100_nm_grains_W_per_m_K": 3.5, "conductivity_by_axis_within_one_100_nm_grain_W_per_m_K": {"a": 4.2, "b": 4.2, "c": 2.2}, "frequency_below_which_heat_is_carried_in_100_nm_grains_cm-1": {"50%": 54, "90%": 113}, "percent_of_heat_by_the_lowest_three_branches_in_100_nm_grains": 30, "lattice_thermal_diffusivity_mm2_per_s": 4.5, "isochoric_heat_capacity_MJ_per_m3_K": 1.38, "heat_carriers": {"median_free_path_nm": 64, "median_speed_km_per_s": 2.1, "median_lifetime_ps": 32, "percent_of_heat_capacity_that_carries_half_the_heat": 1.5}, "frequency_below_which_heat_is_carried_cm-1": {"50%": 38, "90%": 97}, "percent_of_heat_by_frequency_cm-1": {"0 to 20": 15, "20 to 40": 38, "40 to 60": 22, "60 to 80": 12, "80 to 100": 4, "100 to 120": 5, "over 120": 4}, "percent_of_heat_by_branch": {"1": 19, "2": 16, "3": 10, "4": 7, "5": 11, "6": 4, "7 to 30": 33}, "modes_that_carry_the_most_heat": [{"branch": 3, "at": "q = (1/17, 0, 0)", "equivalent_wavevectors": 6, "frequency_cm-1": 22, "speed_km_per_s": 4.2, "lifetime_ps": 120, "percent_of_heat": 5.3}, {"branch": 1, "at": "q = (1/17, 0, 0)", "equivalent_wavevectors": 6, "frequency_cm-1": 11, "speed_km_per_s": 2.2, "lifetime_ps": 330, "percent_of_heat": 3.9}, {"branch": 2, "at": "q = (1/17, 0, 0)", "equivalent_wavevectors": 6, "frequency_cm-1": 12, "speed_km_per_s": 2.3, "lifetime_ps": 230, "percent_of_heat": 3.0}, {"branch": 5, "at": "q = (1/17, 0, 1)", "equivalent_wavevectors": 6, "frequency_cm-1": 32, "speed_km_per_s": 3.9, "lifetime_ps": 69, "percent_of_heat": 2.8}, {"branch": 5, "at": "q = (0, 1/17, 1)", "equivalent_wavevectors": 6, "frequency_cm-1": 34, "speed_km_per_s": 3.9, "lifetime_ps": 66, "percent_of_heat": 2.6}, {"branch": 5, "at": "q = (0, 0, 1)", "equivalent_wavevectors": 2, "frequency_cm-1": 27, "speed_km_per_s": 4.3, "lifetime_ps": 86, "percent_of_heat": 2.0}, {"branch": 1, "at": "q = (1/17, 0, 1)", "equivalent_wavevectors": 6, "frequency_cm-1": 19, "speed_km_per_s": 2.4, "lifetime_ps": 130, "percent_of_heat": 1.9}, {"branch": 2, "at": "q = (0, 1/17, 1)", "equivalent_wavevectors": 6, "frequency_cm-1": 20, "speed_km_per_s": 2.4, "lifetime_ps": 110, "percent_of_heat": 1.8}], "heat_capacity_weighted_anharmonic_linewidth_percent_of_frequency": 1.6, "cubic_forces_at_classical_thermal_displacements_percent_of_harmonic": 24, "four_phonon_percent_of_heat_carrying_phonons_scattering": 32, "tunnelling_percent_of_conductivity": 2}, "structure": {"cell": {"a": 4.373, "c": 53.734}, "sites": [["In", "3a", 0, 0, 0], ["Ga", "3a", 0, 0, 0.1988], ["Ga", "3a", 0, 0, 0.4017], ["Ga", "3a", 0, 0, 0.5973], ["Ga", "3a", 0, 0, 0.8002], ["Sb", "3a", 0, 0, 0.0523], ["Sb", "3a", 0, 0, 0.248], ["Sb", "3a", 0, 0, 0.4509], ["Sb", "3a", 0, 0, 0.6463], ["Sb", "3a", 0, 0, 0.8495]], "relaxed_in": "r²SCAN+rVV10", "starting_structure": "a calculated one from the Materials Project"}, "ground_state": {"method": "r²SCAN+rVV10", "program": "dft", "energy_above_hull_meV_per_atom": 15, "magnetic_order": "none"}, "notes_on_the_results": {"notes": ["The conductivity would be 57% higher without four-phonon scattering, and 1% lower in the relaxation-time approximation.", "Our own correction for the longest sound waves, which phono3py's mesh samples poorly, gives 11% of the conductivity.", "Tunnelling isn't calculated again for the mean values without four-phonon scattering, with one isotope of each element and in grains, but is held at 0.13 W/(m K).", "By the fitted force constants, the lowest optical mode at Γ is 29 cm⁻¹, moving the atoms mostly perpendicular to c, with 54% of its kinetic energy on Sb (33% on Sb4 and 11% on Sb3), 33% on In and 13% on Ga; and the lowest mode of the waves that double the cell, at q = (0, 0, 3/2), is 18 cm⁻¹, moving the atoms mostly perpendicular to c, with 56% of its kinetic energy on Sb (28% on Sb4 and 15% on Sb2), 27% on In and 16% on Ga. Under 40 cm⁻¹ the fit can be off by tens of cm⁻¹, and can hide a weak instability.", "A separate calculation of its harmonic spectrum, by frozen waves, found no imaginary mode at its own wavevectors.", "The remaining notes are on the crystal's structure and ground state.", "In r²SCAN+rVV10, a gap as narrow as this crystal's is often half the real one, or less."]}, "run_times": {"this_property": ["Drawing of randomly displaced supercells: 1 s on 4 vCPUs (AMD EPYC).", "r²SCAN+rVV10 single point, 146 runs: from 21 s (30 atoms, 32 k-points) to 2.7 min (50 atoms, 24 k-points) on 16 vCPUs, summing to 1.9 h.", "phono3py and FourPhonon, phonon Boltzmann transport with three-phonon scattering and randomly sampled four-phonon processes, after a fit of force constants to given forces (10 atoms, 867 three-phonon q-points): 2.6 min on 16 vCPUs (Intel Xeon).", "Together these used 31 vCPU-hours."]}}